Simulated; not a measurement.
{"formula": "SbPS4", "space_group": "P-1", "property": "point defect", "of": {"defect": "interstitial H"}, "method": {"name": "r²SCAN+rVV10 supercell at one k-point, searched from several starting structures in PBEsol, corrected for its size, and set against HSE06's band edges", "program": "VASP 6.6.1, with our DFT code for the band edges and the permittivity, and pydefect 0.10.1 for the correction", "known_error": "This sort of defect wasn't checked systematically, but donors' levels deeper than 0.1 eV were 0.4 eV from measured ones on average, and anion vacancies' 0.6 eV; formation energies were 0.5 eV off for Schottky and Frenkel pairs, nearly all in halides, and a like calculation of neutral oxygen vacancies was 0.8 eV off."}, "notes": ["Charges from +1 to −1 were calculated, in a supercell of 144 atoms whose images lie 12.6 Å apart. There, at one mean-value k-point, away from Γ, VASP relaxed eleven defect structures with PBEsol, and then, with r²SCAN+rVV10, the best at each charge that the defect held. A relaxation stops, often at its first step in the second functional, once it is predicted to gain under 4 meV more in the first or 8 meV in the second, and that gain is counted. One that runs out of steps may have up to 50 meV left. The size correction (after Kumagai and Oba) uses a static permittivity of 7 to 22 by axis.", "Only its likeliest places were calculated, so a lower one may have been missed. Only the nearest neighbours are listed, so longer bonds may be left out. HSE06 often makes so wide a gap too narrow, by a few tenths of an eV or, in the widest, by over 2 eV, so levels may lie further from one edge or both than is given, and one just inside the true gap may be missed. The edges' error also passes into the formation energies of charged states, and of those with a shallow or localised carrier.", "The remaining notes are on the crystal's structure and ground state.", "The gap in r²SCAN+rVV10 is typically 20 to 30% too narrow, by our tests."], "values": {"host_band_gap_eV": 2.75, "stable_charges": [1, -1], "transition_levels": [{"charges": "+1/-1", "above_valence_band_eV": 1.59, "below_conduction_band_eV": 1.16}], "formation_energy_with_fermi_level_at_valence_band_top_eV": {"+1": -0.19, "0": 1.76, "-1": 2.99}, "formation_energy_with_fermi_level_in_mid_gap_eV": 1.18, "growth_for_these_energies": {"favours_the_defect": "most", "chemical_potentials_from_elements_at_0_K_eV": {"H": -0.71}, "in_equilibrium_with": ["H₂ gas at 1000 K and 1 bar"]}, "capture_of_a_carrier": {"charge_before": 0, "captures": "electron", "zero_phonon_line_eV": 1.52, "relaxation_energy_eV": 0.75, "mean_phonon_energy_meV": 32, "huang_rhys_factor": 23.3, "classical_barrier_to_nonradiative_capture_eV": 0.2, "emission_peak_if_radiative_eV": 0.77, "emission_width_at_300_K_eV": 0.49}}, "structure": {"cell": {"a": 6.322, "b": 13.014, "c": 22.477, "alpha": 89.91, "beta": 90.07, "gamma": 93.39}, "sites": [["Sb", "2i", 0.085, 0.4965, 0.3203], ["Sb", "2i", 0.1194, 0.773, 0.0878], ["Sb", "2i", 0.1436, 0.9837, 0.342], ["Sb", "2i", 0.3522, 0.9945, 0.8212], ["Sb", "2i", 0.385, 0.2706, 0.5869], ["Sb", "2i", 0.4142, 0.4834, 0.8418], ["P", "2i", 0.066, 0.4323, 0.1751], ["P", "2i", 0.114, 0.7965, 0.4467], ["P", "2i", 0.1411, 0.023, 0.1287], ["P", "2i", 0.3572, 0.9337, 0.6752], ["P", "2i", 0.3999, 0.2946, 0.9451], ["P", "2i", 0.4267, 0.5197, 0.6295], ["S", "2i", 0.0066, 0.5787, 0.1997], ["S", "2i", 0.0317, 0.76, 0.3612], ["S", "2i", 0.0502, 0.9126, 0.1895], ["S", "2i", 0.1194, 0.9032, 0.8997], ["S", "2i", 0.1548, 0.1983, 0.5022], ["S", "2i", 0.1578, 0.9253, 0.6037], ["S", "2i", 0.189, 0.1911, 0.9845], ["S", "2i", 0.2133, 0.6468, 0.8476], ["S", "2i", 0.2424, 0.6308, 0.6615], ["S", "2i", 0.1953, 0.8671, 0.7469], ["S", "2i", 0.2645, 0.4458, 0.5601], ["S", "2i", 0.2671, 0.4364, 0.943], ["S", "2i", 0.211, 0.3665, 0.2474], ["S", "2i", 0.282, 0.938, 0.4431], ["S", "2i", 0.2838, 0.9471, 0.0599], ["S", "2i", 0.2626, 0.424, 0.1036], ["S", "2i", 0.301, 0.6949, 0.4873], ["S", "2i", 0.2962, 0.4068, 0.3998], ["S", "2i", 0.3539, 0.1345, 0.1595], ["S", "2i", 0.3331, 0.7017, 0.0025], ["S", "2i", 0.3852, 0.1469, 0.348], ["S", "2i", 0.4526, 0.0795, 0.7004], ["S", "2i", 0.4726, 0.2599, 0.8594], ["S", "2i", 0.4906, 0.409, 0.6901]], "relaxed_in": "r²SCAN+rVV10", "starting_structure": "a measured one from the Crystallography Open Database"}, "ground_state": {"method": "r²SCAN+rVV10", "program": "our DFT code", "energy_above_hull_meV_per_atom": 0, "magnetic_order": "none"}, "notes_on_the_results": {"notes": ["Aligned by the mean electrostatic potential, HSE06's valence-band top lies 0.31 eV below r²SCAN+rVV10's, and its conduction-band bottom 0.25 eV above r²SCAN+rVV10's, whose gap is 2.19 eV with the supercell's settings. These values leave out spin–orbit coupling, which narrows the ground state's gap by 0.04 eV. Unless it is said below, a deep level stays put while those edges move, so its depth changes by that edge's shift.", "The level (+1/−1) takes more than one electron at once (negative U), and there the charge 0 lies 0.36 eV higher.", "At a charge of +1, it has 1 S at 1.38 Å. At a charge of −1, it has 1 S at 1.37 Å, and 2 S atoms have moved 0.8 to 0.9 Å off their sites.", "At a charge of 0 the defect can capture an electron from the conduction-band bottom, which frees 1.52 eV. The atoms then move, by 4.5 amu^½ Å in mass-weighted distance, and give 0.75 eV to phonons, so the emission peaks at 0.77 eV. Of that relaxation, 0.10 eV is the correction for the cell's size, mostly for the ions' polarisation beyond it. The motion and its forces are only those within the cell. By the forces that set off that motion, the phonons' mean energy is 32 meV, and so the Huang–Rhys factor is 23. That makes the band 0.37 eV wide at half its height in the cold, and 0.49 eV at 300 K. The two states' parabolas cross 0.20 eV up, which is the classical barrier to capture without light. Any error in HSE06's gap passes into these energies. This capture is at the level (0/−1), 1.23 eV above the valence-band top and 1.52 eV below the conduction-band bottom. That isn't among the levels above, since the state at a charge of 0 misses being stable by 0.36 eV where it comes nearest. In that state, with one unpaired electron and 58% of the atoms' spin on one P and one S, it has 1 S at 1.36 Å. Stiff modes rule the phonons' mean energy, so the Huang–Rhys factor is a lower bound. The electron is taken from its band's edge, though by this method it first traps itself in this crystal, by 0.27 eV, which would lower the zero-phonon line by as much. In our tests in GaN, this method's emission peaks were 0.15 to 0.9 eV too low.", "H is bonded at −1 as it is at +1, so it isn't a hydride there, and the two electrons are on the host.", "H₂ is taken as no richer than at 1000 K and 1 bar, and all else is at 0 K. Steam and hydrogen's other gaseous compounds are counted only as solids at 0 K, so in a crystal that hydrogen reduces easily the true formation energy is higher. With the Fermi level less than 0.19 eV above the valence-band top its energy is below zero, so it would form until it had pushed the Fermi level back."]}, "run_times": {"this_property": ["Our DFT code, r²SCAN single point, 2 runs (72 atoms): 3 s (6 k-points) and 3 s (24 k-points) on one H100 GPU.", "Our DFT code, r²SCAN single point with band energies, 3 runs (72 atoms, 6 k-points): from 24 s (bands at 14 k-points) to 55 s (bands at 32 k-points) on 16 vCPUs (AMD EPYC), summing to 2.2 min.", "Our DFT code, r²SCAN single point with band energies (72 atoms, 12 k-points, bands at 4 k-points): 4 s on one H100 GPU.", "Our DFT code, HSE06 single point (72 atoms, 4 k-points): 5.5 min on 32 vCPUs (AMD EPYC).", "Our DFT code, r²SCAN DFPT Γ-point phonons, permittivity and Born charges with their ground state (72 atoms, 8 k-points, further k-points of its own for the field's response): 53 min on 16 vCPUs (Intel Xeon).", "pydefect, finite-size charge corrections, 20 runs: 2 to 6 s each on 4 vCPUs, summing to 68 s.", "Its runs, timed or not, include those on the perfect crystal, and any on an element, but not those behind its hull of competing phases."]}}